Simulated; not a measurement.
{"material": "amorphous Mg₀.₆B₀.₄O₁.₂ on GaN", "family": "amorphous insulators on GaN and silicon carbide", "design": {"channel": "GaN", "host": "Mg", "guest": "B", "share": 0.4, "nitrogen": 0}, "what": "band alignment of amorphous Mg₀.₆B₀.₄O₁.₂ on GaN(0001)", "method": "The line-up is the mean of 10 stacks in r²SCAN, and the insulator's edges are the median of 6 vibrating cells in dielectric-dependent PBE0. All were quenched with the learned potential PET-MAD. The channel's edges are HSE06's, with spin–orbit coupling. The code is our DFT code, but for the channel's lattice and spin–orbit shift and the permittivity, which are VASP's. The interfaces are abrupt, with no interlayer. A stack has a gap if r²SCAN gives it over 0.3 eV at its one k-point. The others are averaged in, and the barriers are unsound if they are the majority. The optical permittivity is from r²SCAN in VASP.", "check_against_measurements": {"summary": "Barriers for holes were compared with 18 photoemission values from three groups, mostly of simple oxides on GaN. A change of insulator within one group's values was 0.63 eV off, against 1.03 eV for predicting no change, but among the metal oxides alone it was hardly better than predicting no change. Barriers for electrons failed the same check (1.6 eV off, no better than no change), and oxynitrides, the interface's own dipole and the other properties are unchecked.", "properties": {"barrier for holes": {"bar": "missed, with an error in a change of 0.63 eV, where 0.5 was allowed and predicting no change gives 1.03", "least_change_taken_as_resolved": "0.65 eV"}}, "failed": {"barrier for electrons": "an error in a change of 1.63 eV, against a bar of 0.50 and 1.60 for predicting no change"}}, "known_limit": "Against 12 measured cases on GaN and SiC, ten of this method's conduction edges were within about 0.8 eV, as often high as low. MgO's was about 3 eV too low, and that of an oxide of Al and Ti 1.5 eV too high. So a change in the barrier for electrons between insulators was no better than predicting none.", "caveats": ["By our own rule, a cell is partly crystallised if its cations' strongest Bragg peak is over half a perfect crystal's. Glassy ones have 0.15 to 0.4 of it, and some lie between.", "The hybrid's gaps of these glasses can miss those of real films by about 2 eV either way. Silica's is 9.9 eV against a measured 8.9 (Afanas'ev and Stesmans, 2000), and MgO's barriers on GaN are 2.3 eV for holes and 0.1 for electrons, against a measured 1.2 and 2.8 (Supardan and colleagues, 2019)."], "why_null": "On GaN, this method put the conduction edge about 3 eV too low for MgO, and 1.5 eV too high for an oxide of Al and Ti, so it gives no barrier for electrons for insulators like those.", "against_photoemission": "This very pair wasn't compared. In the check's MgO on GaN, the insulator's conduction edge over the channel's valence edge is 2.91 eV below one group's measured value, and the barrier for holes is 1.12 eV above one group's measured value. This design may miss by another amount.", "percent_of_stacks_with_a_gap": 100.0, "channel_gap_ev": 3.154, "values": {"electron_barrier_ev": null, "hole_barrier_ev": 1.809, "insulator_gap_ev": 7.501, "density_g_cm3": 2.448, "optical_permittivity": 2.427}, "standard_errors_of_sampling": {"electron_barrier_ev": null, "hole_barrier_ev": 0.17, "insulator_gap_ev": 0.094, "density_g_cm3": 0.036, "optical_permittivity": 0.03}, "partly_crystallised_but_counted_with_the_rest": {"stacks": "0 of 10", "cells_of_the_glass": "0 of 6"}, "definitions": "The barrier for holes is the channel's valence edge less the insulator's, and that for electrons is the insulator's conduction edge less the channel's. By our own rule, the glass's valence edge passes over one filled level for every 20 anions, which in oxides usually puts it 0.2 to 0.7 eV under the highest, and with nitrogen can put it further. Its conduction edge passes over up to as many empty levels that are spread over fewer than ten atoms.", "run_times": ["r²SCAN and HSE06 on the channel's crystal in our DFT code (4 atoms): 11 s on 16 vCPUs (Intel Xeon).", "melt, quench and vibrations of the glass with PET-MAD, 6 runs (132 atoms): 3,853 to 4,611 s each on 4 vCPUs (AMD EPYC).", "r²SCAN relaxation of the glass in our DFT code, 6 runs (132 atoms): 146 to 517 s each on 16 vCPUs (AMD EPYC, Intel Xeon).", "levels of the glass in our DFT code, once with HSE06 and twice with dielectric-dependent PBE0, 6 runs (132 atoms): 343 to 592 s each on 16 vCPUs (Intel Xeon).", "melt and quench of the insulator on the channel with PET-MAD, 10 runs (320 atoms): 1,095 to 2,687 s each on 16 vCPUs (AMD EPYC, Intel Xeon).", "r²SCAN relaxation of the stack in our DFT code, 10 runs (410 atoms): 378 to 1,210 s each on 16 vCPUs (AMD EPYC, Intel Xeon)."]}